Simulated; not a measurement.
{"formula": "Cs4YF7", "space_group": "C2/m", "property": "band gap", "method": {"name": "HSE06, without phonons or spin–orbit coupling, but for the values that name the coupling", "program": "dft"}, "notes": ["HSE06's band edges were sought on its k-mesh, at points where the ground state's bands lie at or near their edges, and where its own levels pointed to a narrower gap. So a place that symmetry doesn't fix is usually taken from those bands, and is only rough.", "Coordinates of k are in the reciprocal axes of the conventional cell."], "values": {"band_gap_eV": 6.92, "gap_type": "indirect", "valence_top_at": "near k = (0.01, 0.5, 0)", "conduction_bottom_at": "Γ", "least_direct_gap_eV": 7.0, "least_direct_gap_at": "Γ", "band_gap_with_spin_orbit_eV": 6.91}, "structure": {"cell": {"a": 14.769, "b": 4.473, "c": 11.252, "beta": 124.01}, "sites": [["Cs", "4i", 0.2825, 0, 0.6645], ["Cs", "4i", 0.4198, 0, 0.2649], ["Y", "2a", 0, 0, 0], ["F", "2b", 0, 0.5, 0], ["F", "4i", 0.0242, 0, 0.208], ["F", "4i", 0.1747, 0, 0.1088], ["F", "4i", 0.3645, 0, 0.4764]], "relaxed_in": "r²SCAN", "starting_structure": "a calculated one from the Alexandria database"}, "ground_state": {"method": "r²SCAN", "program": "dft", "energy_above_hull_meV_per_atom": 60, "band_gap_eV": 5.78, "magnetic_order": "none"}, "notes_on_the_results": {"notes": ["The gap with spin–orbit coupling is HSE06's, less the 0.01 eV that the coupling takes from the gap in r²SCAN on this structure."], "on_the_method": {"known_error": "In our tests on 19 halides to which it gave over 6 eV, HSE06 was 2 eV narrower than the measured gap on average."}}, "run_times": {"this_property": ["HSE06 single point with band energies (12 atoms, 24 k-points, bands at 4 k-points): 12 s on 16 vCPUs (Intel Xeon).", "r²SCAN+SOC single point with band energies (12 atoms, 30 k-points, with a search for the band edges over many further k-points): 14 s on 16 vCPUs (Intel Xeon).", "Together these used 6.9 vCPU-minutes.", "Of these, the runs added for a study of the band edges with spin–orbit coupling (methods run: r²SCAN+SOC) used 3.7 vCPU-minutes.", "A calculation may also rest on runs that weren't added for it."]}}